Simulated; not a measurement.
{"formula": "Si3N4", "space_group": "Fd-3m", "property": "surface energy and band edges", "of": {"face": "(1 1 1)", "terminations": ["Si, with Si at 0.56 Å and 4 N at 1.17 Å beneath it as cut", "Si, with 4 N at 0.61 Å beneath it as cut"]}, "method": {"name": "r²SCAN on a slab", "program": "dft"}, "notes": ["The cut breaks 19.3 Si–N (1.77 to 1.88 Å) bonds per nm², for the two new faces together.", "The slab's two sides differ, so its energy and stress are their means, and any pair of numbers is in the order of the terminations.", "The slab is bare and stoichiometric. A learned potential (PET-OMat) chose its cut.", "The remaining notes are on the crystal's structure and ground state.", "The gap in r²SCAN is typically 20 to 30% too narrow, by our tests."], "caution": "Some of these results are doubtful; see the notes after them.", "values": {"mean_surface_energy_J_per_m2": null, "ionisation_energy_eV": null, "electron_affinity_eV": null}, "structure": {"origin_choice": 2, "cell": {"a": 7.73}, "sites": [["Si", "8a", 0.125, 0.125, 0.125], ["Si", "16d", 0.5, 0.5, 0.5], ["N", "32e", 0.2574, 0.2574, 0.2574]], "relaxed_in": "r²SCAN", "starting_structure": "a calculated one from the Open Quantum Materials Database", "slab": {"atoms": 70, "thickness_A": 22.3, "surface_cell": {"a": 5.47, "b": 5.47, "gamma": 120.0}}}, "ground_state": {"method": "r²SCAN", "program": "dft", "energy_above_hull_meV_per_atom": 161, "magnetic_order": "none"}, "notes_on_the_results": {"notes": ["As cut, the slab has an electric field inside, from a polar cut or from charge that passes between its sides, and it wasn't relaxed. Another termination of this face needn't have one. Such a field tilts a slab's levels, and makes its energy depend on its thickness. So its figures are unreliable, and none is given as a value.", "The remaining notes are on the crystal's structure and ground state.", "The crystal lies 161 meV per atom above another structure of this formula, a measured one (COD 2102550) in space group P6_3/m."], "on_the_method": {"known_error": "None applies, since it gives no value."}}, "run_times": {"this_property": ["The learned potential PET-OMat, first guess at the structure, which DFT may not use (14 atoms): 9 s on 4 vCPUs (AMD EPYC).", "The learned potential PET-OMat, screening and relaxations of candidate slabs, 3 runs (at most 128 atoms): from 2.2 min (1 face) to 4.9 min (8 faces) on 16 vCPUs (AMD EPYC), summing to 9.5 min.", "r²SCAN single point, 17 runs: from 13 s (70 atoms, 16 k-points, cell with vacuum) to 3.5 min (112 atoms, 60 k-points, cell with vacuum) on 16 vCPUs (AMD EPYC), summing to 21 min.", "r²SCAN single point, 5 runs (14 atoms): from 6 s (96 k-points) to 48 s (1,700 k-points) on 4 vCPUs (AMD EPYC), summing to 2.0 min.", "r²SCAN single point, 4 runs: from 5 s (14 atoms, 112 k-points) to 2.0 min (14 atoms, 1,680 k-points) on 4 vCPUs, summing to 3.3 min.", "r²SCAN relaxation in a fixed cell, 7 runs (cell with vacuum): from 25 s (84 atoms, 6 k-points, 7 steps) to 2.6 min (112 atoms, 28 k-points, 6 steps) on 16 vCPUs (AMD EPYC), summing to 7.8 min.", "HSE06 single point with band energies (14 atoms, 4×4×4 k-mesh, bands at 1 k-point): 16 s on 16 vCPUs (Intel Xeon).", "r²SCAN single point with band energies (14 atoms, 4×4×4 k-mesh, bands at 1 k-point): 4 s on 4 vCPUs (AMD EPYC).", "r²SCAN single point with band energies (140 atoms, 16 k-points, bands at 16 k-points, cell with vacuum): 90 s on 16 vCPUs (AMD EPYC).", "HSE06 single point, 3 runs (cell with vacuum): from 2.1 min (84 atoms, 9 k-points) to 2.9 min (84 atoms, 12 k-points) on 16 vCPUs (AMD EPYC), summing to 7.3 min.", "r²SCAN relaxation in a fixed cell (84 atoms, 9 k-points, cell with vacuum, 11 steps): 35 s on 16 vCPUs (AMD EPYC).", "Together these used 13 vCPU-hours.", "These runs were for 6 cuts of its faces together."]}}